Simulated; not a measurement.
{"formula": "Ba2MnSbO6", "space_group": "I4/mmm", "property": "magnetocrystalline anisotropy and orbital moments", "method": {"name": "r²SCAN with spin–orbit coupling, in the projected form, by second variation", "program": "dft", "known_error": "Our tests hardly cover such a crystal, and so don't give its error. r²SCAN has no unique form for spins that can tilt. On 60 random magnets with small cells, in the DFT code but with older PAW data and coarser k-meshes, the spin–orbit part in its multicollinear form, which we trust less, differed from the projected form's by a median of 21%, and had the other sign for 6. In the projected form, second variation came within 10% of self-consistent runs for 56 of the 58 of those that had both."}, "notes": ["The anisotropy field is 2K/M, the magnetic hardness is √(K/μ₀M²), and the bound on the energy product is for a coercivity as large as that field.", "None of the insulators with first-row d³ or high-spin d⁵ ions that we set against measurement had a measured anisotropy over 0.3 meV per magnetic atom. Where the calculated one was larger, PBE and r²SCAN have differed by as much as a factor of two or three.", "The anisotropy is for 0 K, and includes the dipolar energy. We haven't tested the orbital moments against measurements.", "The remaining notes are on the crystal's structure and ground state.", "In our tests on oxides, the gap in r²SCAN with a U missed measured ones by 0.5 eV on average, and was about as often too wide as too narrow.", "r²SCAN+U can choose the wrong magnetic order, or give one to a crystal that really has none."], "caution": "Some of these results are doubtful; see the notes after them.", "values": {"anisotropy_constant_MJ_per_m3": 0.78, "anisotropy_energy_meV_per_magnetic_atom": 0.65, "easy_axis": "c", "direction_is_clear_of_the_known_error": null, "anisotropy_field_T": 5.6, "magnetic_hardness_parameter": 2.86, "bound_on_the_energy_product_kJ_per_m3": 24, "spin_magnetisation_T": 0.35, "orbital_moments_μB": {"spins along c": {"Mn": -0.025}, "spins along a": {"Mn": -0.004}}}, "structure": {"cell": {"a": 5.624, "c": 8.525}, "sites": [["Ba", "4d", 0, 0.5, 0.25], ["Mn", "2a", 0, 0, 0], ["Sb", "2b", 0, 0, 0.5], ["O", "4e", 0, 0, 0.271], ["O", "8h", 0.2454, 0.2454, 0]], "relaxed_in": "r²SCAN+U (U = 1.7 eV on Mn)", "starting_structure": "a calculated one from the Open Quantum Materials Database"}, "ground_state": {"method": "r²SCAN+U", "program": "dft", "energy_above_hull_meV_per_atom": 0, "magnetic_order": "ferromagnetic"}, "notes_on_the_results": {"notes": ["These values may be far off, even in sign, since it is an insulator whose Mn has 4 of one spin's d orbitals, and none of the other's, over 80% full.", "Spin–orbit coupling is added to the collinear state by second variation. In r²SCAN the spin moments within atomic spheres are Mn 3.30 μB. This calculation leaves out the U, so its moments and gap differ from the ground state's. Without spin–orbit coupling, and on a rough k-mesh, the gap is about 0.5 eV.", "The easy axis comes out as c. Spins at right angles to it, along a, cost 0.65 meV per magnetic atom more, so K = 0.78 MJ/m³.", "In meV per magnetic atom, the energy along a less that along c is made of +0.66 from spin–orbit coupling in second variation and −0.01 from the dipolar fields between the atoms (without a sample's shape). Half the change in each element's spin–orbit energy is Ba +0.00, Mn +0.67, Sb +0.02, O −0.02. That splits what two elements cause together equally between them, and would add up to the first part if second order were exact.", "Orbital moments are means over a site's atoms, projected on orthogonalised (Löwdin) atomic orbitals, in second variation, and positive where parallel to the atom's spin.", "The dipolar part is summed over the spin density of the run without spin–orbit coupling. It leaves out each atom's field on itself, taking an atom to be all the points that lie nearest to it. With touching spheres as the atoms, it would be +0.01 meV per magnetic atom, in place of −0.01.", "In its projected form, r²SCAN sees the spin density only along the direction that is being tested, so a tilt of the spins away from that direction has no exchange field.", "The finest k-mesh has 1,000 points, with a smearing of 0.05 eV. The directions are compared by their free energies at that smearing. The PAW data and the cutoff, of 594 eV, are the defaults of the DFT code.", "The remaining notes are on the crystal's structure and ground state.", "The gap depends on the magnetic order: on the k-points of the final runs in r²SCAN+U, an order with opposed spins at +13.3 meV per Mn has a gap about 1.0 eV wider than the given order's."]}, "run_times": {"this_property": ["r²SCAN single point (10 atoms, 5×5×5 k-mesh, spin-polarised): 27 s on 4 vCPUs (Intel Xeon).", "NumPy and SciPy, dipolar sum over the spin density: 10 s on 4 vCPUs (Intel Xeon).", "r²SCAN single point with force-theorem magnetic anisotropy, continued from the converged state (10 atoms, 5×5×5 k-mesh, 10×10×10 k-mesh for the non-self-consistent bands, spin-polarised): 2.6 min on 4 vCPUs (Intel Xeon).", "Together these used 13 vCPU-minutes."]}}